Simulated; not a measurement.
{"formula": "Sc6PdAg5", "space_group": "Cmmm", "property": "Bader charges", "method": {"name": "r²SCAN, with Bader's analysis of the density", "program": "our DFT code", "known_error": "In our tests on over 100 crystals, our DFT code's and VASP's mean charges of an element differed by 0.01 e in the median, and by about 0.3 e at most, in perchlorates, where our DFT code's match a calculation with all the electrons."}, "notes": ["A Bader charge is not an oxidation state: in a salt it's usually smaller, and in an alloy it also counts how the atoms share the space.", "Our own script averages the atoms' charges, and gives any maximum of the density on a bond between two like atoms of a non-metal or metalloid to those atoms.", "Electrons between the atoms, as in an electride, count as an atom's unless the density has a maximum there."], "structure": {"cell": {"a": 4.797, "b": 14.39, "c": 6.8}, "sites": [["Sc", "4k", 0, 0, 0.2426], ["Sc", "8n", 0, 0.3371, 0.2469], ["Pd", "2b", 0.5, 0, 0], ["Ag", "2c", 0.5, 0, 0.5], ["Ag", "4i", 0, 0.1704, 0], ["Ag", "4j", 0, 0.1676, 0.5]], "relaxed_in": "r²SCAN", "starting_structure": "a calculated one from the Alexandria database"}, "values": {"mean_charges_e": {"Sc": 1.56, "Pd": -1.89, "Ag": -1.49}, "mean_basin_volumes_Å3": {"Sc": 11.9, "Pd": 28.1, "Ag": 27.0}}, "ground_state": {"method": "r²SCAN", "program": "our DFT code", "energy_above_hull_meV_per_atom": 3, "magnetic_order": "none"}, "run_times": {"this_property": ["Our DFT code, r²SCAN single point with Bader charges (12 atoms, 384 k-points): 16 s on 16 vCPUs (AMD EPYC)."]}}